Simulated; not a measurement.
{"film": "amorphous In–Ga–Zn oxide (In:Ga:Zn = 5:1:6)", "defect": "a proton", "series": "Protons in whole cells of amorphous In–Ga–Zn oxides, from film to film", "method": "Plane-wave PAW DFT in our DFT code, at the one k-point (¼, ¼, ¼) and at the film's own fixed lattice. r²SCAN found the structures, with the middle of a smooth cutoff at 330 eV in the searches and then at 540 eV. HSE06, DD-PBE0 and HISS are single points at those structures, at 510 eV. DD-PBE0 has 1/ε∞ = 0.256 of exact exchange, by the film's calculated ε∞, and HISS is a double range-separated hybrid. An even number of electrons was relaxed without spin, and then tested for a lower magnetic state in r²SCAN, but not in the hybrids. \"HSE06, relaxed\" has each structure converged again in HSE06. The search alone was at the k-point (½, ½, ½). A site is named by the metals about its O in the perfect film. The proton was relaxed from three starts on every O, and from more on the lower ones, with no anneal of the film. The hydride was relaxed in holes throughout the cell, and again about the lowest. A minimum or a hop wasn't kept if its atoms that move over 0.5 Å are 20 or more, and form a chain across the cell, and so join their own images. A glass can relax for good when it's disturbed. So at low or limiting minima the defect was undone and the film relaxed, and any gain of over 0.05 eV was added back there, and at each minimum that is nearer to that film than to the first. That test can miss a gain, so a low site may still owe some of its depth to one. It can also find a gain that a form hadn't taken, which puts that form too high. At −1, H was also searched throughout the cell as a hydroxyl beside two electrons that metals trap, mostly by drawing two metals together as the O between them made way. That search was at (¼, ¼, ¼), and passed over any form whose undoing left the glass itself lower. Each such form has its own correction for images. It had no hops, so how fast it arises is unknown. The table's energies are r²SCAN single points at 540 eV on the search's structures. An O's lowest minimum may also be one that the search for hops came upon, and the low sites were searched hardest. The cell's lowest were relaxed again at 540 eV. A linear fit of ours, of the hybrids' energies to interatomic distances, then picked any further minima of charge +1 that a hybrid might put under the lowest, and up to three of those were converged too. One was passed over if it lay in another relaxed film, or if its own or a neighbour's undoing showed a gain in r²SCAN, or by that fit one of over half its depth in a hybrid. No value is the fit's. A formation energy has the Fermi level at the same method's conduction edge, with the atoms at rest, counts O from ½O₂ and H from ½H₂, and has Kumagai and Oba's correction for a charge's images, as the mean over the cell's converged structures at that charge. The level is the Fermi level at which the lowest forms that were found at the two charges tie, wherever they lie in the cell. It's counted from that edge, so one in the gap is negative. Lengths, charges and harmonic wavenumbers are r²SCAN's. In, Ga and Zn count as bonded to O within 2.65, 2.35 and 2.5 Å, and to H within 2.45, 2.2 and 2.25. A bond to O is broken or made if it passes that by 0.15 Å on both sides.", "film's_making": "The film is modelled by 7 cubic, periodic and stoichiometric cells of 162 atoms, with no surface and no hydrogen of their own. A learned potential cooled each from a melt, at 10 K/ps from 1,900 to 700 K, at no pressure. 1 more of this film's cells was dropped for beginning to crystallise. r²SCAN relaxed the cells to zero pressure, though a cube keeps a shear stress of about 1 GPa, and aged them: it put a vacancy (neutral, and +2) or a proton at each O, or a hydride beside each metal atom, relaxed, undid that and relaxed again, and kept any form that was over 0.04 eV lower with no O–O or metal–metal bond. A wider search can still find lower ones. A sputtered or ALD film isn't made so, and its structure may differ.", "known_errors": "In six cells of different compositions, r²SCAN's search for the proton went on with more starts at every O and about 70% more hops, which lowered the lowest site in one, by 0.06 eV. An anneal by a learned potential, of 32 ps at up to 900 K, then led to a deeper site in two, by 0.12 and 0.18 eV (9 and 15% of the long-range barrier), or in all six, by up to 0.5, if changes that span the cell count. None of those cells was of lowered density. Some of a site's depth in a hybrid may be a gain of the film's that r²SCAN lacks. The remaining tests were of defects at single sites in such films. Forms in five compositions were relaxed again in cells eight times as large, in r²SCAN at the lower cutoff and with no new search. Some bare vacancies then gave their electrons to the band, and fell by 0.4 to 1.5 eV (30% of r²SCAN's gap or more), so the small cell can hold forms that a film wouldn't. They were all three neutral ones whose filled level lay within 0.3 eV of the conduction edge, three of 13 from there to 0.7, and seven of nine at +1 within 0.6, but none of 13 deeper forms. With electrons kept at the defect, 39 levels moved by 0.05 eV (root mean square; 4% of that gap), and 81 formation energies by 0.06, but 20 others, in which more than five atoms move over 0.5 Å, by 0.18 (15%). At the same structures, 16 r²SCAN levels differed in VASP by 0.04 eV, and 40 formation energies by 0.07 (root mean squares; 3 and 5% of the gap). From each method's conduction edge, 29 levels lay on average 0.57 eV higher in r²SCAN than in the RPA with G₀W₀'s edge, and 0.40 higher in HSE06 (19 and 14% of G₀W₀'s gap). DD-PBE0's and HISS's differed from the RPA's by 2 and 5% of it (root mean squares), though their gaps are 17% wider. Those tests were made before the hydroxyl was searched at −1. With about twice the starts its energy stayed within 0.05 eV at 17 of 24 sites, fell at six, by up to 0.3 eV (about 25% of r²SCAN's gap), and rose at one, by 0.4. A site then also starts from the whole cell's other minima, which lowered about one in eight, by a median of 0.3 eV and up to 1.2. Others may be missed by as much. In cells eight times as large, 20 forms with two electrons trapped beside one H were relaxed again too. Five of the nine whose filled level lay over r²SCAN's conduction edge or within 0.3 eV of it gave them to the band, but none of 11 deeper ones. With their electrons kept, their levels moved by 0.05 eV (root mean square; 3% of r²SCAN's gap). With the hydroxyl, 13 r²SCAN levels differed in VASP by 0.02 eV (2% of the gap), and 11 lay on average 0.57 eV over the RPA's, HSE06's 0.36 over, DD-PBE0's 0.04 under and HISS's 0.06 over (19, 12, 1 and 2% of G₀W₀'s gap). The correction for images puts its whole charge at the H, which by a model of two point charges lowers its level by about 0.02 eV.", "lab_check": "We found no measured thermodynamic level or formation energy of this defect in an amorphous film, so those and their trends with composition are unchecked. r²SCAN and HSE06 make H a shallow donor in crystalline ZnO, In₂O₃ and β-Ga₂O₃, as H or muonium is observed to be, while DD-PBE0 and HISS put its (+1/−1) level 0.3 eV under β-Ga₂O₃'s conduction edge. In dense amorphous InGaZnO₄ each method makes the lowest H⁺ stabler than the lowest H⁻ up to the conduction edge, in all eight cells, and in HSE06 no neutral atom was stable at any of 58 sites, as measured carriers and muons imply. A hydroxyl beside two trapped electrons, which was searched after that check, is stabler than the cell's lowest H⁺ at the edge in one of them in DD-PBE0 and HISS, and in none in r²SCAN or HSE06. With no bar set, H⁻'s filled level there (at the 50 or so sites where it stood out from the valence band) was on average 27% shallower in HSE06 than a measured state that grows with H but may be OH's, and 3 to 6% deeper in HISS and DD-PBE0. Five of hydrogen's harmonic wavenumbers in crystalline ZnO and In₂O₃ were 5.3% from measured ones in r²SCAN (root mean square, with the stretches' anharmonicity taken out), which just misses our bar of 5%. HSE06's gap of amorphous InGaZnO₄ is 21% under measured ones, and DD-PBE0's and HISS's are 8 to 9% over.", "cell": {"name": "cell 3", "atoms": "In30 Ga6 Zn36 O90", "side_Å": 12.78, "film's_density_g/cm³": 6.14, "defects_per_cm³": "5e+20"}, "table_in_r²SCAN": {"columns": "the O and its metals; and at its lowest minimum, H's distances to that O and to the next in Å, the furthest move of an atom of the film in Å, and the energy. Energies are in eV, over the table's lowest.", "rows": ["72 In3Ga 1.029 1.59 1.2 0.58", "73 GaZn3 1.027 1.53 1.0 0.35", "74 In4 0.981 1.87 1.2 1.00", "75 In3 0.971 2.38 0.2 1.24", "76 In2Zn 1.008 1.56 1.0 0.15", "77 InZn3 1.012 1.59 1.1 0.56", "78 In2Zn2 1.001 1.64 1.4 0.41", "79 In2Zn2 0.988 1.71 0.6 0.90", "80 InZn2 1.001 1.63 0.5 0.23", "81 In2GaZn 0.972 2.27 0.9 1.23", "82 InGa2 0.990 1.86 0.8 0.67", "83 In2Zn2 1.009 1.64 0.6 0.83", "84 In2Zn2 0.978 2.12 1.2 1.05", "85 In2GaZn 1.061 1.41 1.3 1.09", "86 InGaZn2 0.984 1.78 0.9 1.14", "87 In2Zn2 0.973 2.27 0.6 0.63", "88 In4 0.975 1.96 0.7 1.21", "89 In2Zn 1.009 1.65 1.3 0.47", "90 Zn3 0.965 2.30 0.2 0.70", "91 In3 0.998 1.68 0.5 0.56", "92 InZn3 0.971 2.22 0.9 0.81", "93 InGaZn2 0.969 2.20 1.1 0.96", "94 InZn3 0.973 2.32 1.2 1.03", "95 InGaZn2 0.999 1.72 0.4 1.42", "96 InGaZn2 0.969 2.44 1.1 1.12", "97 In4 0.971 2.26 0.8 1.42", "98 In2Zn2 0.972 2.15 0.8 0.71", "99 GaZn3 0.972 2.50 0.7 1.78", "100 In3Zn 0.995 1.68 0.9 0.94", "101 InZn3 1.023 1.56 0.7 1.20", "102 In2Ga 1.026 1.62 0.6 0.66", "103 Zn4 0.983 1.80 1.5 0.68", "104 In4Zn 0.980 1.93 0.8 1.54", "105 In3Zn 0.985 1.96 0.8 1.37", "106 Zn4 0.991 1.67 0.7 0.68", "107 Zn4 1.016 1.60 1.1 0.74", "108 In4 0.994 1.80 0.8 1.04", "109 In3Zn 1.024 1.57 1.1 0.94", "110 In4 1.009 1.62 0.7 1.22", "111 GaZn2 0.979 2.38 0.6 1.23", "112 In3Zn 0.973 2.43 1.4 1.28", "113 InZn3 0.976 2.16 0.6 0.80", "114 In2GaZn 1.009 1.75 0.8 1.59", "115 In2Zn2 0.995 1.69 0.7 0.72", "116 In3 1.012 1.68 0.7 0.83", "117 In2Zn 1.016 1.58 0.6 0.85", "118 GaZn3 1.017 1.59 0.5 1.33", "119 In2Zn2 0.971 2.46 0.8 0.66", "121 In2Zn2 0.992 1.75 0.8 0.94", "122 In2Zn2 0.974 2.17 0.8 0.58", "123 In2Zn2 0.978 2.10 0.5 0.96", "124 In4 0.971 2.35 1.1 0.66", "126 In2Zn2 1.029 1.53 0.9 0.64", "127 In2Zn 0.999 1.67 0.3 0.17", "128 In3Zn 0.989 1.82 0.7 1.24", "129 Ga2Zn2 0.976 2.01 1.4 1.23", "130 In2Zn2 0.993 1.93 0.3 1.18", "131 In3Zn 0.982 2.12 0.3 1.75", "132 In2Zn2 0.998 1.80 0.7 1.11", "133 In3Zn 1.066 1.38 0.6 0.79", "134 Zn3 0.995 1.78 1.0 0.81", "135 InGaZn2 0.972 2.62 1.2 1.56", "136 In2Zn2 0.982 1.73 0.7 1.10", "137 InZn3 0.997 1.78 0.9 0.81", "138 InZn3 0.989 1.80 1.1 0.47", "139 In3Zn 0.971 2.21 0.6 1.23", "140 In2GaZn 0.996 1.69 1.1 0.98", "141 InGaZn 0.982 1.78 1.0 0.62", "142 In2Zn2 1.028 1.44 0.9 0.31", "143 In2Ga 0.988 1.78 0.5 1.28", "144 In2Ga 0.972 2.25 1.2 0.50", "145 In2Zn2 0.992 1.69 0.6 0.88", "146 In2Zn 0.998 1.72 1.3 0.27", "147 Zn3 1.012 1.57 0.8 0.00", "148 In2Zn2 1.014 1.67 0.5 1.51", "149 In2Zn2 1.028 1.65 0.6 1.35", "150 InZn3 1.002 1.71 1.0 1.12", "151 In2Zn2 0.981 2.23 1.6 0.85", "152 In2GaZn 1.008 1.69 0.5 2.11", "153 InZn3 0.998 1.75 0.8 1.43", "154 In2GaZn 1.006 1.65 1.2 0.58", "155 In2Zn 1.016 1.59 0.8 0.31", "156 InZn2 0.969 2.45 0.4 0.65", "157 InZn3 1.043 1.52 0.9 0.73", "158 In2Zn2 0.983 1.84 0.6 1.51", "159 InZn2 0.984 1.99 1.2 0.60", "161 InZn3 0.991 1.82 0.7 0.98"], "mean_eV": 0.92, "standard_deviation_eV": 0.4, "mean_by_metals_eV": {"In2Zn": "0.37 at 6 sites", "InZn2": "0.49 at 3 sites", "Zn3": "0.50 at 3 sites", "Zn4": "0.70 at 3 sites", "In2Ga": "0.81 at 3 sites", "In3": "0.88 at 3 sites", "In2Zn2": "0.90 at 21 sites", "InZn3": "0.90 at 11 sites", "In4": "1.09 at 6 sites", "GaZn3": "1.15 at 3 sites", "In3Zn": "1.19 at 8 sites", "InGaZn2": "1.24 at 5 sites", "In2GaZn": "1.26 at 6 sites"}}, "O_on_which_no_minimum_was_kept": {"In2Zn": 1, "InGaZn": 1, "InZn2": 1}, "cell's_gap_eV": {"r²SCAN": 0.97, "HSE06": 2.08, "DD-PBE0": 2.82, "HISS": 2.95, "HSE06, relaxed": 2.13}, "lowest_at_charge_+1": [{"site": "O 147 (Zn3)", "its_metals_in_the_perfect_film_(and_how_many_O_each_has)": "Zn at 1.89 Å (4 O), Zn at 1.89 Å (4 O), Zn at 1.91 Å (4 O)", "hydrogen_is": "a hydroxyl", "hydrogen": [{"nearest_O_Å": 1.01, "next_O_Å": 1.58, "between_those_O_Å": 2.57, "nearest_O's_metals": "Zn at 1.99 Å (4 O), Zn at 2.00 Å (4 O), Zn at 2.08 Å (4 O)", "Bader_charge_e": 0.62}], "H's_wavenumbers_cm⁻¹": [2819, 1249, 1042], "film's_change": {"furthest_move": "Zn by 0.79 Å", "move_over_0.5_Å": "1 Zn", "bonds_broken": "1 Zn–O", "bonds_made": "1 In–O and 1 Zn–O"}, "atoms_within_3.5_Å_xyz": "H 0.00 0.00 0.00; O 0.12 0.25 -0.97; O 0.23 -0.35 1.52; Zn 1.19 1.92 -0.71; Zn 0.70 -1.62 -1.68; Zn -1.46 0.20 -2.19; Zn -0.32 1.62 2.08; Ga -0.29 -2.09 1.67; O 0.19 -2.69 -0.06; O 1.47 1.97 1.19; In 2.32 0.09 1.62; O -2.92 -0.18 -0.82; O -1.18 -1.76 -2.45; In -2.22 -2.27 -0.67; O -2.16 2.10 1.75", "formation_energy_eV": {"r²SCAN": -1.62, "HSE06": -1.41, "DD-PBE0": -1.08, "HISS": -1.01, "HSE06, relaxed": -1.38}}, {"site": "O 76 (In2Zn)", "its_metals_in_the_perfect_film_(and_how_many_O_each_has)": "Zn at 1.92 Å (4 O), In at 2.08 Å (6 O), In at 2.12 Å (5 O)", "hydrogen_is": "a hydroxyl", "hydrogen": [{"nearest_O_Å": 1.008, "next_O_Å": 1.56, "between_those_O_Å": 2.57, "nearest_O's_metals": "Zn at 2.02 Å (4 O), In at 2.15 Å (6 O), In at 2.29 Å (6 O)", "Bader_charge_e": 0.61}], "H's_wavenumbers_cm⁻¹": [2842, 1249, 1132], "film's_change": {"furthest_move": "O by 0.99 Å", "move_over_0.5_Å": "3 O, 1 In and 1 Zn", "bonds_broken": "3 In–O and 2 Zn–O", "bonds_made": "3 In–O and 2 Zn–O"}, "atoms_within_3.5_Å_xyz": "H 0.00 0.00 0.00; O -0.22 0.87 0.47; O 0.28 -1.38 -0.68; Zn 1.62 1.33 1.17; Zn 1.16 -1.74 1.21; Ga -1.53 -1.76 -0.82; In -0.02 2.03 -1.50; O -2.48 -0.62 0.28; In -1.45 0.29 2.13; O 1.87 1.89 -0.70; O 0.37 0.32 -2.86; O 2.52 -0.37 1.42; O -0.46 -1.64 2.39; Ga 0.97 -1.43 -2.49; Zn -3.03 1.22 -0.38; O -2.10 1.80 -2.00", "formation_energy_eV": {"r²SCAN": -1.47, "HSE06": -1.33, "DD-PBE0": -1.01, "HISS": -1.02, "HSE06, relaxed": -1.29}}], "lowest_H⁻_at_charge_−1,_from_162_starts": [{"hydrogen_is": "H on metal", "hydrogen": [{"nearest_O_Å": 2.71, "its_metals": "Zn at 1.67 Å (3 O), Zn at 1.72 Å (3 O)", "Bader_charge_e": -0.44}], "H's_wavenumbers_cm⁻¹": [1537, 988, 619], "film's_change": {"furthest_move": "O by 1.54 Å", "move_over_0.5_Å": "5 O and 2 In", "bonds_broken": "2 In–O and 2 Zn–O", "bonds_made": "3 In–O and 2 Zn–O"}, "atoms_within_3.5_Å_xyz": "H 0.00 0.00 0.00; Zn -1.02 1.04 0.80; Zn -0.52 -1.41 -0.84; O 0.35 0.87 -2.54; O -1.56 -2.12 0.67; O -0.75 0.44 2.65; Ga 1.84 -0.10 -2.15; O 1.14 -1.81 -1.86; O -0.99 2.73 -0.24; O 2.89 0.44 -0.65; Zn 0.27 2.54 -1.62; In -0.61 -1.77 2.45; O -2.98 0.99 0.43; O -2.01 -1.21 -2.14; O 1.42 -1.37 2.58; O 1.83 2.15 1.73; In 1.35 0.69 3.09", "formation_energy_eV": {"r²SCAN": 0.82, "HSE06": 0.84, "DD-PBE0": 0.5, "HISS": 0.6, "HSE06, relaxed": 0.79}}, {"hydrogen_is": "H on metal", "hydrogen": [{"nearest_O_Å": 2.519, "its_metals": "In at 1.83 Å (4 O), In at 2.16 Å (5 O)", "Bader_charge_e": -0.42}], "H's_wavenumbers_cm⁻¹": [1400, 805, 590], "film's_change": {"furthest_move": "O by 0.99 Å", "move_over_0.5_Å": "2 O", "bonds_broken": "2 In–O", "bonds_made": "2 In–O and 1 Zn–O"}, "atoms_within_3.5_Å_xyz": "H 0.00 0.00 0.00; In 0.96 0.06 -1.56; In -1.51 -1.01 1.16; O -2.15 -0.89 -0.96; O 1.53 1.95 -0.46; Zn 2.00 1.09 1.36; O -0.30 -2.65 0.63; O 1.94 -0.85 1.91; O 1.78 -1.87 -1.51; O -2.67 0.75 1.18; O 0.70 1.43 2.71; Zn 0.16 -2.97 -1.27; O -0.30 0.30 -3.26; O -1.69 2.52 -1.47; In -0.03 3.37 -0.61; In -3.16 1.00 -0.89; O -1.18 -0.43 3.26", "formation_energy_eV": {"r²SCAN": 0.85, "HSE06": 0.76, "DD-PBE0": 0.43, "HISS": 0.44, "HSE06, relaxed": 0.72}}], "level_(+1/−1)_with_H⁻_alone_at_−1,_from_the_conduction_edge_eV": {"r²SCAN": 1.22, "HSE06": 1.09, "DD-PBE0": 0.76, "HISS": 0.73, "HSE06, relaxed": 1.05}, "methods_agree_on_its_sign": true, "lowest_hydroxyls_beside_two_trapped_electrons_at_charge_−1,_from_405_starts": [{"hydrogen_is": "a hydroxyl", "hydrogen": [{"nearest_O_Å": 0.999, "next_O_Å": 1.63, "between_those_O_Å": 2.61, "nearest_O's_metals": "Zn at 1.96 Å (4 O), Zn at 1.97 Å (4 O), Zn at 2.43 Å (5 O)", "Bader_charge_e": 0.61}], "trapped_electrons": {"of_the_highest_filled_level": "In with 4 O has 17% (and gains 0.67 e), Zn with 3 O has 10% (and gains 0.27 e), Zn with 3 O has 8% (and gains 0.23 e)", "closest_of_those_metals": "Zn–Zn at 2.68 Å, against 3.02 in the perfect film"}, "H's_wavenumbers_cm⁻¹": [3022, 1181, 969], "film's_change": {"furthest_move": "O by 2.92 Å", "move_over_0.5_Å": "2 O, 3 Zn and 1 In", "bonds_broken": "1 In–O and 5 Zn–O", "bonds_made": "2 In–O and 5 Zn–O"}, "atoms_within_3.5_Å_xyz": "H 0.00 0.00 0.00; O 0.07 0.33 -0.94; O 0.21 -0.31 1.59; Zn 1.07 1.99 -0.61; Zn -1.57 0.26 -2.00; O 0.14 -2.66 -0.03; Zn 0.67 -1.85 -1.83; Ga -0.31 -2.05 1.72; O 1.39 2.03 1.28; Zn -0.36 1.63 2.23; In 2.28 0.16 1.70; O -3.00 -0.15 -0.68; O -1.28 -1.68 -2.38; In -2.27 -2.24 -0.58; O 2.58 -1.32 -1.87", "formation_energy_eV": {"r²SCAN": 0.07, "HSE06": 0.06, "DD-PBE0": -0.26, "HISS": 0.07, "HSE06, relaxed": 0.04}, "notes": ["The film doesn't go back once this form is undone, but in r²SCAN stays 0.53 eV over where it began, which could hide a gain of its own."]}, {"hydrogen_is": "a hydroxyl", "hydrogen": [{"nearest_O_Å": 0.981, "next_O_Å": 1.92, "between_those_O_Å": 2.75, "nearest_O's_metals": "In at 2.23 Å (6 O), Zn at 2.30 Å (4 O), In at 2.34 Å (6 O)", "Bader_charge_e": 0.6}], "trapped_electrons": {"of_the_highest_filled_level": "In with 3 O has 19% (and gains 0.79 e), Zn with 4 O has 11% (and gains 0.23 e), Zn with 3 O has 7% (and gains 0.18 e)", "closest_of_those_metals": "In–Zn at 2.66 Å, against 3.20 in the perfect film"}, "H's_wavenumbers_cm⁻¹": [3445, 1005, 790], "film's_change": {"furthest_move": "O by 2.71 Å", "move_over_0.5_Å": "3 O and 1 In", "bonds_broken": "6 In–O and 1 Zn–O", "bonds_made": "5 In–O and 1 Zn–O"}, "atoms_within_3.5_Å_xyz": "H 0.00 0.00 0.00; O -0.57 0.32 0.73; O 0.94 0.63 -1.55; O 0.39 -2.14 -0.77; In 0.08 2.44 0.91; In -0.92 1.20 -2.20; In 0.72 -0.25 2.59; O 2.44 -0.31 1.21; Zn -2.79 -0.22 0.53; Ga -0.78 -2.70 0.55; O 0.49 -2.30 1.88; In 1.48 -1.16 -2.44; In 2.20 -2.18 0.35; O -2.77 0.87 -1.40; O -0.81 3.03 -1.02; O 2.14 2.58 0.26; O -2.39 -2.09 1.27; Zn 2.20 2.08 -1.65", "formation_energy_eV": {"r²SCAN": 0.31, "HSE06": 0.16, "DD-PBE0": -0.17, "HISS": -0.02, "HSE06, relaxed": 0.14}, "notes": ["The film doesn't go back once this form is undone, but in r²SCAN stays 0.96 eV over where it began, which could hide a gain of its own."]}, {"hydrogen_is": "a hydroxyl", "hydrogen": [{"nearest_O_Å": 1.006, "next_O_Å": 1.55, "between_those_O_Å": 2.54, "nearest_O's_metals": "In at 2.07 Å (5 O), Zn at 2.25 Å (5 O), In at 2.27 Å (6 O)", "Bader_charge_e": 0.62}], "trapped_electrons": {"of_the_highest_filled_level": "In with 3 O has 18% (and gains 0.66 e), In with 4 O has 15% (and gains 0.49 e)", "closest_of_those_metals": "In–In at 2.71 Å, against 3.45 in the perfect film"}, "H's_wavenumbers_cm⁻¹": [2869, 1165, 1040], "film's_change": {"furthest_move": "O by 2.55 Å", "move_over_0.5_Å": "10 O, 7 In, 1 Ga and 2 Zn", "bonds_broken": "6 In–O, 1 Ga–O and 5 Zn–O", "bonds_made": "6 In–O, 1 Ga–O and 7 Zn–O"}, "atoms_within_3.5_Å_xyz": "H 0.00 0.00 0.00; O -0.69 0.03 -0.73; O 0.80 0.05 1.32; Zn 0.98 2.05 0.85; In -2.46 -0.37 0.64; O -1.28 -2.18 0.47; Ga 2.35 -0.77 0.86; Zn -0.76 -2.10 -1.43; In -0.37 1.36 -2.28; O 0.47 2.86 -0.95; Zn -0.25 0.56 3.01; Zn 0.21 -2.66 1.70; O -0.38 2.34 2.13; O 0.89 -1.71 -2.59; O 1.93 -2.57 0.70; O 3.31 -0.45 -0.67", "formation_energy_eV": {"r²SCAN": 0.41, "HSE06": 0.19, "DD-PBE0": -0.14, "HISS": -0.13, "HSE06, relaxed": 0.15}, "notes": ["The film doesn't go back once this form is undone, but in r²SCAN stays 0.58 eV over where it began, which could hide a gain of its own."]}], "that_level_with_the_lower_of_H⁻_and_a_hydroxyl_beside_two_trapped_electrons_eV": {"r²SCAN": 0.85, "HSE06": 0.73, "DD-PBE0": 0.41, "HISS": 0.45, "HSE06, relaxed": 0.71}, "methods_agree_on_that_one's_sign": true, "notes": ["The defect was undone at 63 minima of charge +1, and the film gained under 0.05 eV at each."], "run_times": ["rough r²SCAN relaxations of a search, in our DFT code, 180 runs (162 to 163 atoms): 135 to 3,376 s each on 4 vCPUs (AMD EPYC, Intel Xeon).", "r²SCAN single points at the search's sites, with the search for lower states, in our DFT code, 4 runs (163 atoms): 58 to 89 s each on one H200.", "r²SCAN single points at the search's sites, with the search for lower states, in our DFT code (163 atoms): 14 s on one H100.", "r²SCAN relaxation and single point, in our DFT code, 10 runs (162 to 163 atoms): 12 to 17 s each on one H200.", "single points in HSE06, DD-PBE0, HISS, with the search for lower states, in our DFT code, 22 runs (162 to 163 atoms): 36 to 57 s each on one H200.", "HSE06 relaxation and single point, in our DFT code, 10 runs (162 to 163 atoms): 20 to 27 s each on one H200.", "rough r²SCAN relaxations of a search, in our DFT code (162 atoms): 49 s on 8 vCPUs (AMD EPYC).", "single points in r²SCAN, HSE06, DD-PBE0, HISS, with the search for lower states, in our DFT code (162 atoms): 139 s on one H200.", "single points in HSE06, with the search for lower states, in our DFT code (162 atoms): 37 s on one H200.", "the whole cell's rough r²SCAN force constants, by finite differences, in our DFT code, 19 runs (163 atoms): 117 to 167 s each on one H200.", "r²SCAN saddle search and single point, in our DFT code, 12 runs (163 atoms): 13 to 20 s each on one H200.", "HSE06 saddle search and single point, in our DFT code, 12 runs (163 atoms): 27 to 38 s each on one H200.", "the molecule H₂ in each method, in our DFT code (2 atoms): 73 s on one H200.", "r²SCAN saddle search and single point, in our DFT code, 9 runs (163 atoms): 207 to 460 s each on 8 vCPUs (AMD EPYC, Intel Xeon).", "single points in HSE06, DD-PBE0, HISS, with the search for lower states, in our DFT code, 9 runs (163 atoms): 38 to 57 s each on one H100.", "HSE06 saddle search and single point, in our DFT code, 9 runs (163 atoms): 29 to 54 s each on one H100.", "the whole cell's rough r²SCAN force constants, by finite differences, in our DFT code, 9 runs (163 atoms): 128 to 172 s each on one H100.", "r²SCAN force constants by finite differences, in our DFT code, 9 runs (163 atoms): 10 to 16 s each on one H200.", "r²SCAN relaxation and single point, in our DFT code, 6 runs (162 to 163 atoms): 146 to 188 s each on 8 vCPUs (AMD EPYC, Intel Xeon).", "single points in HSE06, DD-PBE0, HISS, with the search for lower states, in our DFT code, 3 runs (163 atoms): 783 to 1,316 s each on 16 vCPUs (AMD EPYC, Intel Xeon).", "HSE06 relaxation and single point, in our DFT code, 2 runs (163 atoms): 472 to 496 s each on 16 vCPUs (AMD EPYC).", "r²SCAN force constants by finite differences, in our DFT code, 3 runs (163 atoms): 341 to 972 s each on 8 vCPUs (AMD EPYC, Intel Xeon).", "HSE06 relaxation and single point, in our DFT code (163 atoms): 32 s on one H100."]}